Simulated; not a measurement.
{"formula": "YCuGeSe3", "space_group": "Cmcm", "property": "refractive index and optical absorption", "method": {"name": "r²SCAN by independent particles, moved to HSE06's gap, without excitons, local fields, phonons or spin–orbit coupling", "program": "dft", "known_error": "In our tests on 54 crystals with direct gaps over 1.2 eV, it missed the refractive index measured below the gap by 3% on average, while Abbe numbers were about a quarter too high, and absorption near the edge was often only half the measured."}, "notes": ["Local fields would lower the index and the absorption most for light polarised perpendicular to its layers. In our tests on four layered semiconductors, that index less the one within the layers was 0.2 to 0.6 too high, so a large birefringence may be half the real one, and a small one many times too small or of the wrong sign.", "The onsets share the error of HSE06's gap. In our tests on 80 compounds of Cu or Ag, HSE06 missed the measured gap by 0.35 eV on average, and was usually too narrow.", "Coordinates of k are in the reciprocal axes of the conventional cell.", "The remaining notes are on the crystal's structure and ground state.", "r²SCAN puts Cu's and Ag's filled d levels too high, so such a compound's gap is typically 0.6 to 1.1 eV too narrow, and can close."], "caution": "Some of these results are doubtful; see the notes after them.", "values": {"refractive_index_at_long_wavelengths": 3.2, "electronic_permittivity": 10.3, "refractive_index_at_589_nm": 3.81, "refractive_index_at_589_nm_by_polarisation": {"along a": 4.32, "along b": 3.52, "along c": 3.6}, "birefringence_at_long_wavelengths": 0.35, "birefringence_at_589_nm": 0.807, "abbe_number": null, "onset_of_direct_absorption_at_1_per_μm_eV": 1.57, "onset_above_band_gap_eV": 0.64, "onset_of_direct_absorption_at_10_per_μm_eV": 2.17, "direct_absorption_at_589_nm_per_μm": 8.7, "efficiency_of_an_ideal_solar_cell_0.5_μm_thick_by_direct_absorption_percent": 17.1}, "structure": {"cell": {"a": 3.896, "b": 13.548, "c": 10.702}, "sites": [["Y", "4a", 0, 0, 0], ["Cu", "4c", 0, 0.4633, 0.25], ["Ge", "4c", 0, 0.8096, 0.25], ["Se", "4c", 0, 0.075, 0.25], ["Se", "8f", 0, 0.3544, 0.0673]], "relaxed_in": "r²SCAN", "starting_structure": "a calculated one from the Open Quantum Materials Database"}, "ground_state": {"method": "r²SCAN", "program": "dft", "energy_above_hull_meV_per_atom": 146, "magnetic_order": "none"}, "notes_on_the_results": {"notes": ["Every transition is moved up by 0.35 eV, which makes the least direct gap 0.98 eV, as in HSE06. The band gap in HSE06 is 0.93 eV, and without phonons nothing is absorbed between the two.", "The transition across r²SCAN's least direct gap, at a point near k = (0, 0.76, 0), is weak: its Kane energy 2|p|²/m is 0.03 eV, as a mean over polarisations (0.08 along a, 0.00 along b and 0.00 along c). The first transition at that point whose mean Kane energy is 1 eV or more lies 2.15 eV higher.", "Direct absorption that is under 1 per μm, but can still matter in a thick piece, begins at the least direct gap of 0.98 eV.", "The polarisations' onsets lie close together: their spread, from where one reaches 1 per μm to where all do, is 0.08 eV.", "Up to 8 eV, the mean ε₂, smoothed by 0.1 eV, has a peak of 18 at 3.6 eV.", "Light of 589 nm lies above the direct gap, so the index there is the real part of a complex one, which we haven't tested and which can change fast with the wavelength. The mean index rises by 0.2110 from 656 to 486 nm, for an Abbe number of 13.4, which doesn't count, since the crystal absorbs at or near those wavelengths.", "Sunlight (AM1.5G) offers 51.8 mA/cm² above the band gap of 0.93 eV, of which a film 500 nm thick on a mirror, with no reflection at its front, absorbs 29.6 by direct transitions. With only the radiative loss of a perfect absorber with that gap, a film's efficiency would be 17.1%.", "The remaining notes are on the crystal's structure and ground state.", "The crystal's relaxation moved far from the starting structure."]}, "run_times": {"this_property": ["HSE06 single point with band energies (12 atoms, 81 k-points, bands at 5 k-points): 46 s on 16 vCPUs (AMD EPYC).", "HSE06 single point (12 atoms, 81 k-points): 28 s on 16 vCPUs (AMD EPYC).", "r²SCAN single point with independent-particle optics (12 atoms, 108 k-points, 155 bands, k·p interpolation between the k-points): 96 s on 4 vCPUs (AMD EPYC).", "r²SCAN single point with independent-particle optics (12 atoms, 108 k-points, 1 k-point for the optics, 28 empty bands): 39 s on 4 vCPUs (AMD EPYC).", "Together these used 29 vCPU-minutes."]}}